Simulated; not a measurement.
{"formula": "LuH2", "space_group": "Fm-3m", "property": "relaxed structure and ground state", "method": {"name": "PBE", "program": "dft", "in_general": "The crystal is relaxed with density functional theory in a plane-wave PAW code, using PBE, a GGA functional, with spin. DFT starts from a learned potential's guess (PET-MAD or PET-OMat) where that lies near the starting structure, and from the starting structure too where the guess goes far. A few collinear magnetic orders are tried wherever a moment survives, and the relaxation keeps the starting symmetry unless such an order lowers it. All this is at 0 K, for perfectly ordered crystals, without zero-point energy, spin–orbit coupling, a Hubbard U or long-range dispersion forces."}, "structure": {"cell": {"a": 5.019}, "sites": [["Lu", "4a", 0, 0, 0], ["H", "8c", 0.25, 0.25, 0.25]], "relaxed_in": "PBE", "starting_structure": "a measured one from the Crystallography Open Database", "before_relaxation": {"space_group": "Fm-3m", "cell": {"a": 5.033}, "sites": [["Lu", "4a", 0, 0, 0], ["H", "8c", 0.25, 0.25, 0.25]]}}, "values": {"volume_Å3_per_atom": 10.54, "density_g_per_cm3": 9.3, "formation_energy_eV_per_atom": -0.657, "band_gap_eV": 0.0, "magnetic_order": "none"}, "measured": ["Measured at an unlisted temperature: a = 5.033 Å (Wyckoff, Crystal Structures, volume 1, 1963; COD 9009021). The relaxed volume is 0.8% smaller."], "notes_on_the_results": {"notes": ["Relaxed LuH₂: space group Fm-3m, 3 atoms in the primitive cell, 10.54 Å³ per atom, 9.30 g/cm³", "Neighbours: Lu has 8 H at 2.17 Å and 12 Lu at 3.55 Å [LuH₈ cube]. H has 4 Lu at 2.17 Å.", "Formation energy: −0.657 eV per atom, from hcp Lu (space group P6_3/mmc) and H₂ molecules.", "Magnetism: no moments. No lower state came from starting with parallel spins.", "Band gap (PBE): none, so it is a metal. The density of states at the Fermi level, averaged over about 0.1 eV, is 0.20 per eV per atom."]}, "run_times": {"this_calculation": ["PBE single point, 4 runs (3 atoms): from 3 s (10×10×10 k-mesh, light settings) to 5 s (7×7×7 k-mesh, spin-polarised) on 4 vCPUs (Intel Xeon), summing to 15 s.", "PBE relaxation, 2 runs (3 atoms): 5 s (11×11×11 k-mesh, 6 steps) and 7 s (19×19×19 k-mesh, 4 steps) on 4 vCPUs (Intel Xeon).", "PBE single point with band energies (3 atoms, 11×11×11 k-mesh, bands at 232 k-points): 3 s on 4 vCPUs (Intel Xeon).", "Together these used 2.0 vCPU-minutes."]}}